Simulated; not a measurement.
{"molecule": "La(vinyl)3", "what": "How trivinyllanthanum ionises, takes up an electron and breaks into ions, in the gas", "formula": "C6H9La", "ligands": {"vinyl": "vinyl"}, "about": "Each species is calculated as one molecule in vacuum, in its lowest form found. Molecules are chosen to fill series, and some have never been made.", "note": "La(vinyl)3 has 3 further La–C contacts at a bonding distance (2.81, 2.84, 2.85 Å) and 3 further La–H contacts at a bonding distance (2.47, 2.52 Å).", "series": ["The ions of M(vinyl)3, in the gas", "The ions of LaX3, in the gas", "The ions of LaH₃₋ₙ(vinyl)ₙ, in the gas", "The ions of La(vinyl)₃₋ₙClₙ, in the gas", "Ions by the loss of vinyl from M(vinyl)3, in the gas", "Ions by the loss of X from LaX3, in the gas"], "method": {"program": "PySCF 2.15.1, with density fitting. Our own code converges most of its orbitals, by direct minimisation, moves the atoms, and does some of its sums in a faster order.", "structures": "Relaxed in ωB97X-D3(BJ) and def2-TZVP (def2-SVP on C and H past 12 atoms), with core potentials beyond Kr, and with diffuse s and p functions for an anion. Differences of its forces gave the harmonic vibrations. Hirshfeld's charges and spins rest on spherical, spin-restricted Hartree–Fock atoms in their ground configurations, with fractional fillings.", "search": "A neutral's shapes, conformers and spins were searched with the learned potential OrbMol-v2, and then with DFT. Each ion was relaxed in its likely spins, first in def2-SVP, from the neutral's structure, from forms that the potential proposed and, with up to 8 atoms, from stretched and bent ones. It's the lowest form that any start reached, even if its bonds changed. Other isomers weren't searched for, and may lie lower.", "energies": "Differences of single points on those structures, with all electrons and scalar relativity (X2C), in x2c-TZVPPall with diffuse s, p and d functions (on H, x2c-TZVPall with a diffuse s). Each electronic state is the lowest found in ωB97X-D3(BJ), and the other methods start from it. Open shells are unrestricted, and so is a singlet where that was found to lower it. The main method is ωB97M-V, whose VV10 term is added after convergence, and B2GP-PLYP is a double hybrid. Each species has the spin that is lowest in ωB97M-V, unless all three other functionals put another lower. PBE0, and r²SCAN more so, tend to spread a hole or an extra electron too widely, which makes such ions too stable. An anion counts only if it holds its electron, in ωB97M-V and at its own structure, since the energy of one that doesn't depends on the basis.", "CCSD(T)": "On BHandHLYP's determinant of the same state, in x2c-QZVPPall with diffuse s to f functions (on H, x2c-TZVPPall with diffuse s and p). The empty orbitals are cut to the natural ones with fillings over about 10⁻⁴, and MP2 adds the rest. The valence is correlated, with the outer core of groups 1 to 12 and the filled d shell of groups 13 and 14. It isn't extrapolated to a complete basis.", "shared_terms": "Every method's value includes the same spin–orbit shift, from two-component X2C with Boettger's screening, in a split-valence basis, with 30% exact and 70% non-collinear Slater exchange, whose spin part is scaled where a transition metal's spin would otherwise change. In tests that scaling itself lowered a state by up to 0.14 eV (2% of an ionisation energy), and which states had it isn't recorded. The shift can also miss much of a degenerate level's lowering, which matters most in small radicals of heavy metals. Adiabatic values and thresholds are for 0 K, with the same unscaled zero-point energies. Vertical ones have none. An affinity is positive where the anion lies below the neutral.", "neutrals_whose_search_was_refined_in_PBE0-D3(BJ)_in_dft": ["La(vinyl)3", "La(vinyl)2", "C2H3"]}, "checks_against_measurements": ["On 24 measured vertical ionisation energies of transition metals' compounds (d⁰ and d¹⁰ halides and oxides, metallocenes and two carbonyls), ωB97M-V is off by a mean of 0.22 eV (2.3%), which passes the limit of 5% that was set beforehand, as do its trends. It had no case like this one, so this counts as unchecked.", "On 23 measured adiabatic ionisation energies of transition metals' compounds (small oxides, carbonyls, Cp compounds and three monofluorides), ωB97M-V is off by a mean of 0.22 eV (2.9%), which passes the limit of 5% that was set beforehand, as do its trends. It had no case like this one, so this counts as unchecked.", "On 36 measured adiabatic electron affinities of transition metals' compounds (mostly oxides and carbonyls, with only two halides), ωB97M-V is off by a mean of 0.20 eV (9.8%), which passes the limit of 12% that was set beforehand, as do its trends. It had no case like this one, so this counts as unchecked.", "On 14 measured vertical detachment energies (two thirds of them of metal halides' closed-shell anions), ωB97M-V is off by a mean of 0.13 eV (2.7%), but that is too few to judge. It gave no value for 1 more. Its mean signed error is -2.0%, and its largest is 0.22 eV. Its differences between related molecules are 17% off, and 5 of the 5 that are clearly not zero have the right sign. The other methods' mean errors are PBE0-D3(BJ) 11.1% on 14, r²SCAN-D4 15.0% on 14, B2GP-PLYP-D3(BJ) 5.4% on 14, CCSD(T) 1.2% on 14.", "On 16 measured thresholds of dissociative ionisation (of halomethanes, three hydrides and three carbonyls), ωB97M-V is off by a mean of 0.25 eV (2.1%), which passes the limit of 3% that was set beforehand, as do its trends. It had no case like this one, so this counts as unchecked.", "Vertical affinities and the other thresholds have no check of their own."], "check_of_the_search": "120 of these molecules, of up to 25 atoms, were drawn at random and calculated again from other starts, with twice the search. Of 63 main-group ones, 59 kept their ionisation energies and adiabatic affinity within 0.05 eV (about 0.5% of an ionisation energy), and in 1 a value changed by over 0.2 eV or only one search found the ion. Of 57 with a transition metal, 54 kept their ionisation energies and adiabatic affinity within 0.05 eV (about 0.5% of an ionisation energy), and in none a value changed by over 0.2 eV or only one search found the ion.", "check_in_a_second_code": "Psi4 1.11 repeated ωB97M-V's single points for 56 small molecules drawn at random, from its own first guess and with no search for the electronic state. Of 99 adiabatic ionisation energies and affinities, 88 agree within 0.02 eV (about 0.2% of an ionisation energy, or 1% of an affinity), and 9 differ by over 0.1 eV. In 8 of those Psi4's total energies are the higher, as they would be if it stopped in a higher state. The median difference is 0.3 meV. ", "doubts": ["Some of these results are doubtful; see the notes after them."], "ionisation": {"vertical_ionisation_energy": {"eV": {"ωB97M-V": 8.45, "PBE0-D3(BJ)": 8.0, "r²SCAN-D4": 7.72, "B2GP-PLYP-D3(BJ)": 8.36, "CCSD(T)": 8.36}, "agreement": "They agree on its sign, and span 0.73 eV (9% of ωB97M-V's).", "of_which_eV": {"spin–orbit": -0.01}}, "adiabatic_ionisation_energy": {"the_ion_is": "rearranged", "eV": {"ωB97M-V": 4.7, "PBE0-D3(BJ)": 4.33, "r²SCAN-D4": 4.38, "B2GP-PLYP-D3(BJ)": 4.61, "CCSD(T)": 4.74}, "agreement": "They agree on its sign, and span 0.41 eV (9% of ωB97M-V's).", "of_which_eV": {"zero-point": 0.16, "spin–orbit": 0.01}}, "the_ion's_relaxation_from_the_neutral's_structure_in_ωB97M-V_eV": -3.93, "the_orbital_that_is_emptied_in_ωB97M-V": {"percent_on": {"C 2p": 65, "La 5d": 11, "H 1s": 10, "C 2s": 9}, "rms_radius_Å": 2.1, "without_that_electron_it_is_a": "doublet"}, "notes": ["La(vinyl)3⁺ has 1 new C–C contact at a bonding distance (1.43 Å).", "A spectrum is unlikely to show the adiabatic value, since that form is so unlike the neutral, and a barrier may lie between them.", "In the search's def2-SVP, the lowest form with the neutral's bonds is a doublet 3.1 eV higher, which may not be a minimum."]}, "attachment": {"vertical_electron_affinity": {"eV": {"ωB97M-V": 0.17, "PBE0-D3(BJ)": 0.37, "r²SCAN-D4": 0.4, "B2GP-PLYP-D3(BJ)": 0.28, "CCSD(T)": 0.33}, "agreement": "They agree on its sign, and span 0.23 eV (135% of ωB97M-V's).", "of_which_eV": {"spin–orbit": 0.0}}, "adiabatic_electron_affinity": {"eV": {"ωB97M-V": 0.31, "PBE0-D3(BJ)": 0.48, "r²SCAN-D4": 0.51, "B2GP-PLYP-D3(BJ)": 0.43, "CCSD(T)": 0.49}, "agreement": "They agree on its sign, and span 0.20 eV (65% of ωB97M-V's).", "of_which_eV": {"zero-point": 0.04, "spin–orbit": -0.01}}, "anion's_vertical_detachment_energy": {"eV": {"ωB97M-V": 0.45, "PBE0-D3(BJ)": 0.61, "r²SCAN-D4": 0.62, "B2GP-PLYP-D3(BJ)": 0.55, "CCSD(T)": 0.61}, "agreement": "They agree on its sign, and span 0.17 eV (38% of ωB97M-V's).", "of_which_eV": {"spin–orbit": 0.0}}, "the_ion's_relaxation_from_the_neutral's_structure_in_ωB97M-V_eV": -0.11, "the_extra_electron's_orbital_in_the_relaxed_anion_in_ωB97M-V": {"percent_on": {"La 5d": 34, "La 6s": 34, "C 2p": 5, "beyond the free atoms' filled and partly filled shells": 24}, "rms_radius_Å": 3.0, "without_that_electron_it_is_a": "singlet"}}, "breaking": {"a_threshold_is": "The least energy that an electron has to bring, for two parts at rest in their lowest forms. An ion can appear later than that, since no barrier or rate of breaking is calculated, and attachment happens only at the molecule's resonances, which aren't calculated either. A negative threshold means that the step gives out energy. To break a bond into neutrals or an ion pair, an electron usually has to excite the molecule first, which can take several eV more than the energy given. Only the breaks that are listed were calculated, and another, such as one within a ligand or the loss of H2 or HX, may need less.", "breaks": [{"parts": [{"species": "La(vinyl)2", "name": "divinyllanthanum", "spins": {"La(vinyl)2": "doublet", "La(vinyl)2⁺": "singlet", "La(vinyl)2⁻": "singlet"}, "in_ωB97M-V_eV": {"adiabatic ionisation energy": 4.72, "adiabatic electron affinity": 0.62}, "notes": ["La(vinyl)2 has 2 further La–C contacts at a bonding distance (2.77, 2.84 Å) and 2 further La–H contacts at a bonding distance (2.46, 2.55 Å)."]}, {"species": "C2H3", "name": "vinyl radical", "spins": {"C2H3": "doublet", "C2H3⁺": "singlet", "C2H3⁻": "singlet"}, "in_ωB97M-V_eV": {"adiabatic ionisation energy": 8.45, "adiabatic electron affinity": 0.7}}], "thresholds": [{"bond dissociation energy at 0 K": "La(vinyl)3 → La(vinyl)2 + C2H3", "eV": {"ωB97M-V": 3.46, "PBE0-D3(BJ)": 3.19, "r²SCAN-D4": 3.07, "B2GP-PLYP-D3(BJ)": 3.36, "CCSD(T)": 3.34}, "agreement": "They agree on its sign, and span 0.39 eV (11% of ωB97M-V's).", "of_which_eV": {"zero-point": -0.09, "spin–orbit": 0.01}}, {"dissociative ionisation": "e⁻ + La(vinyl)3 → La(vinyl)2⁺ + C2H3 + 2 e⁻", "eV": {"ωB97M-V": 8.17, "PBE0-D3(BJ)": 7.99, "r²SCAN-D4": 7.89, "B2GP-PLYP-D3(BJ)": 8.16, "CCSD(T)": 8.17}, "agreement": "They agree on its sign, and span 0.28 eV (3% of ωB97M-V's).", "of_which_eV": {"zero-point": -0.07, "spin–orbit": -0.02}, "dissociation_energy_of_La(vinyl)3⁺_into_these_in_ωB97M-V_eV": 3.48}, {"dissociative ionisation": "e⁻ + La(vinyl)3 → La(vinyl)2 + C2H3⁺ + 2 e⁻", "eV": {"ωB97M-V": 11.91, "PBE0-D3(BJ)": 11.89, "r²SCAN-D4": 11.83, "B2GP-PLYP-D3(BJ)": 11.93, "CCSD(T)": 11.96}, "agreement": "They agree on its sign, and span 0.13 eV (1% of ωB97M-V's).", "of_which_eV": {"zero-point": -0.14, "spin–orbit": 0.01}, "dissociation_energy_of_La(vinyl)3⁺_into_these_in_ωB97M-V_eV": 7.21}, {"dissociative attachment": "e⁻ + La(vinyl)3 → La(vinyl)2⁻ + C2H3", "eV": {"ωB97M-V": 2.84, "PBE0-D3(BJ)": 2.68, "r²SCAN-D4": 2.48, "B2GP-PLYP-D3(BJ)": 2.75, "CCSD(T)": 2.57}, "agreement": "They agree on its sign, and span 0.36 eV (13% of ωB97M-V's).", "of_which_eV": {"zero-point": -0.12, "spin–orbit": -0.01}, "dissociation_energy_of_La(vinyl)3⁻_into_these_in_ωB97M-V_eV": 3.15}, {"dissociative attachment": "e⁻ + La(vinyl)3 → La(vinyl)2 + C2H3⁻", "eV": {"ωB97M-V": 2.75, "PBE0-D3(BJ)": 2.67, "r²SCAN-D4": 2.61, "B2GP-PLYP-D3(BJ)": 2.76, "CCSD(T)": 2.67}, "agreement": "They agree on its sign, and span 0.15 eV (5% of ωB97M-V's).", "of_which_eV": {"zero-point": -0.11, "spin–orbit": 0.01}, "dissociation_energy_of_La(vinyl)3⁻_into_these_in_ωB97M-V_eV": 3.06}, {"ion pair": "e⁻ + La(vinyl)3 → La(vinyl)2⁺ + C2H3⁻ + e⁻", "eV": {"ωB97M-V": 7.47, "PBE0-D3(BJ)": 7.47, "r²SCAN-D4": 7.43, "B2GP-PLYP-D3(BJ)": 7.56, "CCSD(T)": 7.5}, "agreement": "They agree on its sign, and span 0.13 eV (2% of ωB97M-V's).", "of_which_eV": {"zero-point": -0.09, "spin–orbit": -0.02}}]}], "notes": ["In ωB97M-V the lowest dissociative ionisation here is e⁻ + La(vinyl)3 → La(vinyl)2⁺ + C2H3 + 2 e⁻, at 8.17 eV. It's the lowest in the other methods too.", "In ωB97M-V the lowest dissociative attachment here is e⁻ + La(vinyl)3 → La(vinyl)2 + C2H3⁻, at 2.75 eV. Another is lower in r²SCAN-D4, B2GP-PLYP-D3(BJ) and CCSD(T)."]}, "structures": [{"species": "La(vinyl)3", "spin": "singlet", "in_ωB97X-D3(BJ)": {"parts": [{"part": "La", "count": 1, "Hirshfeld_charge_e": 0.78}, {"part": "vinyl", "count": 3, "distances_Å": {"La–C": 2.475}, "Hirshfeld_charge_e": -0.26}], "angles_degrees": {"C–La–C": [116]}, "zero_point_energy_eV": 3.288, "atoms_Å": "La 0.000 0.000 0.000; C -1.853 -1.992 -0.830; C -2.123 -1.248 0.253; H -0.927 -1.835 -1.449; H -2.453 -2.806 -1.259; H -3.061 -1.485 0.772; C 0.917 0.886 2.501; C 1.556 -0.139 1.911; H 0.075 1.441 2.010; H 1.125 1.321 3.489; H 2.377 -0.578 2.494; C 0.225 1.712 -2.264; C -0.181 2.215 -1.089; H 0.430 0.615 -2.407; H 0.399 2.250 -3.207; H -0.363 3.298 -1.070"}}, {"species": "La(vinyl)3⁺", "spin": "doublet", "⟨S²⟩_in_ωB97M-V": 0.76, "starts_relaxed": {"by the learned potential": 36, "by DFT": 4}, "in_ωB97X-D3(BJ)": {"parts": [{"part": "La", "count": 1, "Hirshfeld_charge_e": 1.03, "Hirshfeld_spin": 0.27}, {"part": "vinyl", "count": 2, "distances_Å": {"La–C": 2.697}, "Hirshfeld_charge_e": 0.05, "Hirshfeld_spin": 0.35}, {"part": "vinyl", "count": 1, "distances_Å": {"La–C": 2.376}, "Hirshfeld_charge_e": -0.12, "Hirshfeld_spin": 0.02}], "angles_degrees": {"C–La–C": [31, 100, 101]}, "zero_point_energy_eV": 3.451, "atoms_Å": "La 0.000 0.000 0.000; C -2.403 -0.789 -0.890; C -2.662 0.390 -0.185; H -2.009 -0.752 -1.917; H -2.911 -1.716 -0.612; H -3.277 0.321 0.719; C 0.558 1.578 2.170; C 0.277 0.280 2.343; H 0.568 2.062 1.153; H 0.785 2.327 2.939; H 0.268 -0.123 3.363; C -1.150 1.934 -1.468; C -2.071 1.663 -0.452; H -1.096 1.294 -2.360; H -0.761 2.948 -1.592; H -2.284 2.456 0.273"}}, {"species": "La(vinyl)3⁻", "spin": "doublet", "⟨S²⟩_in_ωB97M-V": 0.75, "starts_relaxed": {"by the learned potential": 36, "by DFT": 2}, "in_ωB97X-D3(BJ)": {"parts": [{"part": "La", "count": 1, "Hirshfeld_charge_e": 0.24, "Hirshfeld_spin": 0.82}, {"part": "vinyl", "count": 2, "distances_Å": {"La–C": 2.515}, "Hirshfeld_charge_e": -0.42, "Hirshfeld_spin": 0.08}, {"part": "vinyl", "count": 1, "distances_Å": {"La–C": 2.524}, "Hirshfeld_charge_e": -0.4, "Hirshfeld_spin": 0.03}], "angles_degrees": {"C–La–C": [107, 108, 113]}, "zero_point_energy_eV": 3.248, "atoms_Å": "La 0.000 0.000 0.000; C -2.190 -1.748 -0.810; C -2.281 -1.013 0.312; H -1.282 -1.725 -1.465; H -2.942 -2.448 -1.212; H -3.218 -1.129 0.881; C 0.515 1.140 2.624; C 1.145 0.009 2.249; H -0.187 1.682 1.949; H 0.612 1.655 3.595; H 1.820 -0.420 3.008; C -0.384 1.908 -2.237; C -0.363 2.306 -0.952; H -0.279 0.836 -2.527; H -0.484 2.554 -3.127; H -0.464 3.394 -0.800"}}], "notes_on_the_results": {"doubts": ["In the reference determinant of CCSD(T), La(vinyl)2⁻ is a mixture of spins (⟨S²⟩ is 0.48, against 0.00 for a pure singlet), which makes CCSD(T) less sure."]}, "run_times": ["ωB97X-D3(BJ) relaxations of a neutral species, with its vibrations, and its single points in four functionals and with spin–orbit coupling, and its ions at that structure, its Hartree–Fock orbitals and its dipole in small fields, in PySCF, 2 runs (11 to 16 atoms): 920 to 1,251 s each on 8 vCPUs (AMD EPYC).", "CCSD(T) in a quadruple-zeta basis, in PySCF, 10 runs (11 to 16 atoms): 216 to 7,058 s each on 16 vCPUs (AMD EPYC, Intel Xeon).", "CCSD(T) in a quadruple-zeta basis, in PySCF, with no result as it ran out of memory, 2 runs: 1,965 to 2,205 s each on 16 vCPUs (Intel Xeon).", "CCSD(T) in a quadruple-zeta basis, in PySCF, 2 runs (16 atoms): 2,659 to 3,209 s each on 32 vCPUs (AMD EPYC).", "search over the ions' shapes, conformers and spins, with the learned potential OrbMol-v2, 3 runs (5 to 16 atoms): 47 to 133 s each on 4 vCPUs (AMD EPYC).", "ωB97X-D3(BJ) relaxations of a cation, with its vibrations, and its single points in four functionals and with spin–orbit coupling, in PySCF, 2 runs (11 to 16 atoms): 708 to 843 s each on 8 vCPUs (AMD EPYC, Intel Xeon).", "ωB97X-D3(BJ) relaxations of an anion, with its vibrations, and its single points in four functionals and with spin–orbit coupling, in PySCF, 2 runs (11 to 16 atoms): 964 to 1,160 s each on 8 vCPUs (AMD EPYC).", "ωB97X-D3(BJ) relaxations of a neutral species, with its vibrations, and its single points in four functionals and with spin–orbit coupling, and its ions at that structure, its Hartree–Fock orbitals and its dipole in small fields, in PySCF (5 atoms): 86 s on 4 vCPUs (AMD EPYC).", "CCSD(T) in a quadruple-zeta basis, in PySCF, 3 runs (5 atoms): 15 to 20 s each on 4 vCPUs (AMD EPYC).", "ωB97X-D3(BJ) relaxations of a cation, with its vibrations, and its single points in four functionals and with spin–orbit coupling, in PySCF (5 atoms): 48 s on 4 vCPUs (AMD EPYC).", "ωB97X-D3(BJ) relaxations of an anion, with its vibrations, and its single points in four functionals and with spin–orbit coupling, in PySCF (5 atoms): 56 s on 4 vCPUs (AMD EPYC)."]}